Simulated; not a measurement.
{"formula": "NbC", "space_group": "Fm-3m", "property": "the elastic constants, and the bulk, shear and Young's moduli", "method": {"name": "small strains, starting from the crystal as relaxed in BEEF-vdW", "program": "VASP 6.6.1", "run_in": "BEEF-vdW", "as_run": ["VASP strained the relaxed crystal, in BEEF-vdW."], "in_general": "The cell is strained slightly along each independent direction, its atoms are relaxed, and the elastic constants are read from the stresses, in the ground state's own method and magnetic order. The moduli are Hill's means for a dense polycrystal at 0 K. They say how a perfect crystal gives at first, and nothing of when it yields or breaks. Our DFT code, VASP or ABINIT gives the forces and stresses, and our own scripts fit the constants to them. Outside our DFT code they also relax the atoms, and they correct VASP's stress for its cutoff."}, "notes": ["VASP strained the relaxed crystal, in BEEF-vdW."], "values": {"bulk_modulus_in_GPa": 298, "shear_modulus_in_GPa": 203, "Young's_modulus_in_GPa": 497}, "structure": {"cell": {"a": 4.487}, "sites": [["Nb", "4a", 0, 0, 0], ["C", "4b", 0.5, 0.5, 0.5]], "relaxed_in": "BEEF-vdW", "starting_structure": "a measured one from the Crystallography Open Database"}, "notes_on_the_results": {"notes": ["Elastic constants in GPa (atoms relaxed under strains of about 2%): C₁₁ = 659, C₁₂ = 117, C₄₄ = 168.", "A polycrystal, by Hill's mean: bulk modulus 298 GPa, shear modulus 203 GPa, Young's modulus 497 GPa, Poisson's ratio 0.22."]}, "run_times": {"this_calculation": ["The learned potential PET-OMat, finite-difference Hessian to precondition DFT's relaxation, 2 runs (2 atoms): 1 s each on 4 vCPUs (AMD EPYC).", "VASP, BEEF-vdW relaxation in a fixed cell for the elastic constants, 2 runs (2 atoms, 26×26×26 k-mesh, 1 step): 1.9 to 2.0 min each on 16 vCPUs (AMD EPYC).", "Together these used 63 vCPU-minutes."]}}